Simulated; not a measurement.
{"material": "amorphous SiO₂/largely crystalline HfO₂ with an oxide layer of 50% Ta and 50% Tl", "family": "dipole layers between amorphous silica and largely crystalline hafnia", "design": {"dopant": "Tl", "codopant": "Ta", "share": 50}, "added_cations_1e14_per_cm2": {"Ta": 3.63, "Tl": 3.63}, "method": "Learned potentials made this structure. NEP89 quenched the two films, and PET-MAD relaxed them, and then, with every mass set to 25 u, melted the middle of the stack at 5000 K, held it at 3200 K for 4.5 ps, cooled it to 1400 K in 9 ps and then to 100 K, and relaxed it. r²SCAN at 500 eV (PAW, Γ point, dipole correction) then relaxed it for up to 12 steps, towards 0.12 eV/Å. Atoms tagged 0 stayed where the potentials put them, and those tagged 2 moved as one body. The undoped stacks' and crystalline oxides' values were calculated beforehand in the DFT code, with the same PAW files. A threshold shift is the vacuum step of a blank, which is the same stack with a layer of HfO₂, less this stack's.", "check_against_measurements": "This method missed its check: for six elements, differences between mean shifts were 0.32 V off, where 0.25 was allowed and predicting no change gives 0.44. That supports a large change's direction, and not its size. The other quantities are unchecked. No measured shift was compared for Tl.", "limits": "There is no silicon channel, gate metal or fixed charge, and the layer was put at the interface by hand. The potentials have no explicit long-range electrostatics. PET-MAD's energies favour large dipoles more than r²SCAN's do, so it probably exaggerates differences between layers. The slab's free faces can set its gap. The melt's height is fixed by an assumed volume for each oxide, which the added thickness mostly repeats.", "note": "This is one small glass. Its step scatters from glass to glass by 0.6 to 1.2 V, depending on the layer, so only the mean of many is a prediction. A state's shares are as the DFT code divides it among the atoms, and another division would give other shares.", "zero_of_the_shifts": "The blank only adds HfO₂ to HfO₂, which should shift nothing, yet its vacuum step lies 0.26 ± 0.05 V from that of the stack with no layer, for an unknown cause. So the zero of these shifts is unsure by about that much, and those from the blank were mostly more negative than the measured ones.", "threshold_shift_of_all_cells_V": {"mean": -0.627, "standard_error": 0.073, "cells": 128, "mean_from_the_stack_with_no_layer": -0.362}, "r2SCAN": {"vacuum_step_hafnia_less_silica_eV": -1.198, "slab_gap_eV": 3.342, "highest_filled_state_shares": {"Si": 0.03, "O": 0.65, "Hf": 0.01, "Tl": 0.3, "Ta": 0.0}, "lowest_empty_state_shares": {"Si": 0.0, "O": 0.34, "Hf": 0.08, "Tl": 0.21, "Ta": 0.37}, "threshold_shift_V": -0.58, "largest_force_left_eV_per_angstrom": 0.089, "dopants": {"Ta": {"effective_coordination_number": 5.5, "oxygen_bond_angstrom": 1.971, "share_of_its_oxygens_on_Si": 0.16, "share_of_its_oxygens_on_Hf": 0.84}, "Tl": {"effective_coordination_number": 2.93, "oxygen_bond_angstrom": 2.624, "share_of_its_oxygens_on_Si": 0.22, "share_of_its_oxygens_on_Hf": 0.67}}, "Si_O_Si_bridges": 45, "oxygens_on_one_Si": 6, "O_O_bonds": 0}, "structure_from_the_learned_potentials": {"cell_angstrom": [10.5, 10.5, 30.0], "elements": "Si O O Si O O O O O O O O O O Si O O O O Si O Si O Si O O O Si O O Si O Si Si O O O O O Si O O Si Si Si Si Si O O O O O O Si Si O O O Si Si Si Si O O O O O O Si Si O O O O O Hf O O Hf Hf O O O Hf Hf O Hf O Hf O O Hf O O O O O O O O O O Hf Hf O Hf O Hf Hf Hf O O Hf O O O O O O O O Hf O O O O O O Hf O O Hf O Hf Hf O Hf O Hf Hf Hf O O O O O O O Tl O Ta Ta O Ta O Tl O O O Ta Tl Tl O O", "tags": "01100000110010110111111101010010011001101110101111100110110000110000011012222112121222122211122222122121112111112111221112112121122211112221212211111111111111111111", "positions_angstrom": [[5.218, 5.362, 8.231], [1.119, 6.24, 11.203], [8.079, 3.637, 9.477], [4.324, 3.213, 6.342], [1.137, 1.319, 6.158], [6.629, 0.207, 6.36], [0.399, 10.289, 8.312], [4.559, 6.758, 7.672], [2.615, 4.417, 10.024], [2.218, 0.691, 12.966], [2.836, 3.386, 5.7], [2.194, 7.564, 6.888], [9.876, 10.042, 12.555], [7.838, 1.337, 8.478], [1.629, 3.19, 9.59], [9.171, 5.784, 10.34], [4.456, 1.588, 6.471], [9.01, 9.198, 9.987], [6.113, 6.95, 11.975], [8.311, 1.759, 12.781], [5.413, 5.55, 9.798], [4.457, 9.798, 9.699], [3.573, 0.105, 10.748], [5.656, 2.801, 11.885], [0.028, 6.51, 5.739], [8.271, 0.636, 13.995], [10.154, 7.907, 7.893], [10.057, 6.204, 11.601], [5.563, 3.87, 5.466], [4.366, 4.037, 7.765], [2.936, 1.269, 11.677], [4.326, 9.26, 6.519], [7.028, 4.199, 6.168], [9.348, 4.584, 9.264], [0.805, 8.818, 10.472], [3.38, 8.829, 8.884], [7.637, 2.713, 6.376], [5.594, 9.069, 10.614], [4.167, 2.262, 12.136], [1.472, 2.885, 6.436], [3.658, 6.038, 11.77], [7.388, 9.085, 12.703], [5.928, 8.571, 12.158], [0.607, 7.782, 6.57], [2.333, 5.197, 11.408], [0.201, 0.11, 6.691], [9.915, 9.025, 11.345], [5.66, 4.396, 12.093], [9.661, 2.63, 13.09], [6.814, 2.368, 12.945], [4.824, 8.952, 13.242], [1.792, 2.91, 8.028], [9.182, 0.542, 6.379], [5.231, 5.759, 11.386], [7.633, 2.127, 9.865], [9.522, 5.233, 7.789], [6.102, 2.299, 10.395], [1.916, 1.99, 10.605], [10.381, 8.952, 9.125], [7.81, 1.194, 6.876], [5.103, 0.162, 6.912], [3.623, 8.076, 7.458], [0.106, 3.709, 9.772], [8.429, 1.482, 11.149], [5.194, 0.178, 8.52], [0.514, 9.245, 5.855], [6.644, 5.122, 7.463], [0.252, 3.848, 5.963], [9.777, 5.136, 6.202], [8.642, 9.607, 13.596], [1.776, 4.136, 12.513], [8.309, 4.967, 5.48], [3.501, 4.714, 20.765], [5.339, 8.54, 22.709], [5.34, 5.821, 22.525], [1.842, 7.076, 24.107], [1.841, 5.822, 22.525], [10.432, 3.602, 17.258], [8.846, 6.124, 20.465], [5.337, 1.82, 24.098], [7.112, 9.896, 20.904], [3.587, 0.527, 24.463], [8.801, 2.355, 19.012], [7.088, 9.658, 22.995], [0.089, 4.413, 23.013], [1.836, 3.295, 22.716], [3.422, 8.768, 18.821], [7.086, 2.968, 24.532], [8.836, 1.82, 24.101], [8.839, 3.299, 22.72], [8.704, 9.975, 18.898], [3.599, 3.474, 19.079], [8.819, 4.887, 18.841], [7.088, 8.222, 24.529], [1.832, 0.572, 22.512], [8.843, 5.827, 22.531], [8.836, 0.573, 22.512], [1.841, 8.542, 22.709], [0.084, 7.23, 20.697], [0.087, 2.967, 24.534], [5.337, 0.57, 22.511], [7.122, 7.313, 20.839], [3.589, 4.41, 23.005], [1.886, 0.858, 20.384], [0.038, 4.704, 20.88], [5.399, 6.114, 20.35], [3.59, 8.224, 24.528], [1.862, 6.162, 20.342], [6.95, 3.359, 19.168], [0.078, 3.372, 19.33], [3.557, 9.961, 20.77], [3.592, 1.996, 20.616], [5.34, 7.074, 24.108], [1.235, 5.582, 14.824], [5.945, 7.325, 18.688], [3.695, 7.216, 20.239], [7.086, 0.526, 24.468], [3.592, 5.779, 24.48], [1.693, 7.579, 18.828], [8.779, 7.573, 18.944], [6.989, 1.896, 20.638], [3.59, 9.659, 22.991], [7.122, 4.699, 20.812], [5.249, 2.218, 18.787], [7.09, 5.779, 24.485], [8.086, 6.296, 16.044], [8.84, 8.545, 22.717], [0.052, 9.898, 20.851], [8.791, 0.862, 20.41], [5.339, 3.294, 22.714], [0.097, 5.78, 24.488], [1.836, 1.82, 24.1], [9.566, 7.645, 12.079], [5.257, 0.796, 20.369], [9.777, 6.614, 14.975], [9.208, 8.554, 14.678], [0.091, 9.661, 22.993], [0.084, 0.526, 24.468], [8.842, 7.077, 24.113], [0.047, 8.698, 19.269], [7.089, 4.413, 23.01], [0.096, 1.88, 20.716], [3.587, 2.968, 24.529], [0.094, 8.223, 24.527], [5.321, 4.735, 18.912], [9.861, 5.471, 13.026], [0.034, 6.2, 16.816], [9.428, 4.385, 15.099], [2.482, 8.626, 13.121], [3.823, 8.516, 16.972], [1.42, 4.675, 16.606], [8.708, 4.708, 16.878], [7.222, 3.676, 17.102], [7.136, 8.657, 19.381], [3.18, 4.216, 17.041], [5.117, 6.229, 16.404], [1.732, 10.057, 18.813], [1.58, 4.911, 18.78], [1.826, 2.356, 18.905], [0.397, 3.864, 13.814], [1.996, 0.692, 15.378], [5.44, 9.748, 15.63], [1.375, 3.128, 15.234], [5.513, 9.822, 18.95]]}, "structure_after_r2SCAN": {"cell_angstrom": [10.5, 10.5, 30.0], "elements": "Si O O Si O O O O O O O O O O Si O O O O Si O Si O Si O O O Si O O Si O Si Si O O O O O Si O O Si Si Si Si Si O O O O O O Si Si O O O Si Si Si Si O O O O O O Si Si O O O O O Hf O O Hf Hf O O O Hf Hf O Hf O Hf O O Hf O O O O O O O O O O Hf Hf O Hf O Hf Hf Hf O O Hf O O O O O O O O Hf O O O O O O Hf O O Hf O Hf Hf O Hf O Hf Hf Hf O O O O O O O Tl O Ta Ta O Ta O Tl O O O Ta Tl Tl O O", "tags": "01100000110010110111111101010010011001101110101111100110110000110000011012222112121222122211122222122121112111112111221112112121122211112221212211111111111111111111", "positions_angstrom": [[5.218, 5.362, 8.231], [1.033, 6.188, 11.246], [7.995, 3.66, 9.488], [4.324, 3.213, 6.342], [1.137, 1.319, 6.158], [6.629, 0.207, 6.36], [0.399, 10.289, 8.312], [4.559, 6.758, 7.672], [2.517, 4.326, 10.125], [2.148, 0.632, 12.956], [2.836, 3.386, 5.7], [2.194, 7.564, 6.888], [9.771, 10.054, 12.572], [7.838, 1.337, 8.478], [1.535, 3.142, 9.594], [9.116, 5.848, 10.258], [4.456, 1.588, 6.471], [9.003, 9.199, 9.984], [5.978, 6.94, 12.007], [8.092, 1.739, 12.754], [5.332, 5.568, 9.804], [4.429, 9.816, 9.69], [3.542, 0.133, 10.723], [5.498, 2.79, 11.806], [0.028, 6.51, 5.739], [8.081, 0.632, 13.975], [10.154, 7.907, 7.893], [9.957, 6.204, 11.566], [5.563, 3.87, 5.466], [4.366, 4.037, 7.765], [2.809, 1.243, 11.653], [4.326, 9.26, 6.519], [7.028, 4.199, 6.168], [9.279, 4.59, 9.25], [0.783, 8.825, 10.495], [3.38, 8.829, 8.884], [7.637, 2.713, 6.376], [5.535, 9.05, 10.595], [3.979, 2.342, 12.034], [1.472, 2.885, 6.436], [3.56, 5.928, 11.842], [7.307, 9.076, 12.602], [5.823, 8.566, 12.14], [0.607, 7.782, 6.57], [2.21, 5.108, 11.504], [0.201, 0.11, 6.691], [9.882, 9.037, 11.359], [5.634, 4.372, 12.048], [9.421, 2.615, 13.082], [6.574, 2.266, 12.904], [4.74, 8.996, 13.22], [1.792, 2.91, 8.028], [9.182, 0.542, 6.379], [5.128, 5.734, 11.396], [7.535, 2.14, 9.84], [9.522, 5.233, 7.789], [5.985, 2.307, 10.32], [1.744, 1.903, 10.583], [10.381, 8.952, 9.125], [7.81, 1.194, 6.876], [5.103, 0.162, 6.912], [3.623, 8.076, 7.458], [0.018, 3.684, 9.746], [8.274, 1.464, 11.136], [5.194, 0.178, 8.52], [0.514, 9.245, 5.855], [6.644, 5.122, 7.463], [0.252, 3.848, 5.963], [9.777, 5.136, 6.202], [8.483, 9.633, 13.555], [1.574, 4.113, 12.636], [8.309, 4.967, 5.48], [2.688, 5.01, 20.736], [4.484, 8.833, 22.654], [4.485, 6.114, 22.469], [0.987, 7.368, 24.051], [0.986, 6.115, 22.469], [9.676, 3.715, 17.25], [8.011, 6.37, 20.382], [4.482, 2.113, 24.043], [6.262, 10.175, 20.846], [2.732, 0.82, 24.407], [7.979, 2.605, 18.97], [6.233, 9.95, 22.94], [-0.766, 4.706, 22.957], [0.981, 3.588, 22.661], [2.558, 9.076, 18.731], [6.231, 3.26, 24.477], [7.981, 2.113, 24.045], [7.984, 3.591, 22.664], [7.849, 10.228, 18.852], [2.799, 3.721, 19.102], [8.032, 5.141, 18.722], [6.233, 8.514, 24.473], [0.977, 0.864, 22.456], [7.988, 6.119, 22.475], [7.981, 0.866, 22.456], [0.986, 8.835, 22.653], [-0.757, 7.503, 20.623], [-0.768, 3.259, 24.478], [4.482, 0.862, 22.455], [6.272, 7.593, 20.784], [2.734, 4.703, 22.95], [1.046, 1.122, 20.34], [-0.825, 4.99, 20.827], [4.556, 6.395, 20.293], [2.736, 8.516, 24.472], [1.032, 6.45, 20.276], [6.146, 3.623, 19.094], [-0.751, 3.621, 19.316], [2.7, 10.233, 20.698], [2.774, 2.257, 20.609], [4.485, 7.366, 24.052], [0.744, 5.633, 14.85], [5.097, 7.592, 18.606], [2.859, 7.489, 20.144], [6.231, 0.818, 24.412], [2.737, 6.071, 24.424], [0.851, 7.843, 18.746], [7.931, 7.818, 18.877], [6.159, 2.181, 20.584], [2.735, 9.951, 22.936], [6.311, 4.981, 20.734], [4.435, 2.477, 18.747], [6.235, 6.072, 24.43], [7.488, 6.371, 15.783], [7.985, 8.837, 22.662], [-0.799, 10.17, 20.791], [7.951, 1.122, 20.358], [4.484, 3.587, 22.658], [-0.758, 6.072, 24.433], [0.981, 2.113, 24.044], [9.548, 7.654, 12.108], [4.435, 1.064, 20.32], [9.281, 6.614, 14.834], [8.977, 8.611, 14.686], [-0.764, 9.953, 22.938], [-0.771, 0.818, 24.413], [7.987, 7.37, 24.058], [-0.803, 8.963, 19.209], [6.234, 4.705, 22.955], [-0.745, 2.149, 20.692], [2.732, 3.26, 24.473], [-0.761, 8.516, 24.471], [4.518, 4.998, 18.867], [9.567, 5.412, 12.91], [-0.647, 6.266, 16.737], [8.929, 4.444, 15.007], [2.424, 8.628, 13.136], [2.909, 9.06, 16.855], [0.73, 4.75, 16.64], [8.034, 4.833, 16.744], [6.459, 3.914, 17.004], [6.292, 8.914, 19.328], [2.514, 4.454, 17.095], [4.496, 6.114, 16.388], [0.864, 10.334, 18.759], [0.784, 5.132, 18.762], [1.018, 2.62, 18.894], [0.072, 3.894, 13.83], [1.199, 0.431, 15.314], [5.022, 9.667, 15.788], [0.832, 3.16, 15.368], [4.667, 10.078, 18.914]]}, "run_times": ["melt and quench of 2 cells with the learned potential PET-MAD, 64 runs (164 atoms): 2,117 to 5,622 s each on 4 vCPUs (AMD EPYC, Intel Xeon).", "r²SCAN relaxation, 128 runs (164 atoms): 115 to 777 s each on 16 vCPUs (AMD EPYC, Intel Xeon).", "HSE06 single point, 4 runs (164 atoms): 643 to 810 s each on 16 vCPUs (AMD EPYC)."]}